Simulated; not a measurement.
{"formula": "Au8ZnGe2", "space_group": "C2/m", "property": "plasma frequency and Fermi velocity", "method": {"name": "r²SCAN", "program": "The DFT code and BoltzTraP2 26.3.1", "known_error": "In our tests on 28 metals, its plasma frequencies missed the measured ones by 13% in the median and were mostly too high, most of all in the magnets Fe and FeSn, at 1.7 and 2.6 times the measured."}, "notes": ["BoltzTraP2 interpolated the bands from 5905 irreducible k-points. The sums over the Fermi surface are at 300 K, without spin–orbit coupling. The plasma frequency is Drude's, unscreened. All electrons are taken to have one mean free path λ, which isn't calculated. Correlations that make electrons heavier are left out."], "structure": {"cell": {"a": 16.099, "b": 3.842, "c": 6.676, "beta": 93.65}, "sites": [["Au", "4i", 0.069, 0, 0.6432], ["Au", "4i", 0.163, 0, 0.1742], ["Au", "4i", 0.3155, 0, 0.4592], ["Au", "4i", 0.4564, 0, 0.746], ["Zn", "2a", 0, 0, 0], ["Ge", "4i", 0.2205, 0, 0.819]], "relaxed_in": "r²SCAN", "starting_structure": "a calculated one from the Alexandria database"}, "values": {"plasma_frequency_eV": 5.33, "rms_fermi_velocity_1e5_m_per_s": 8.48, "resistivity_times_mean_free_path_1e-16_ohm_m2": 15.6, "lowest_plasma_frequency_eV": 5.24, "highest_plasma_frequency_eV": 5.41, "resistivity_times_mean_free_path_along_best_axis_1e-16_ohm_m2": 15.3, "resistivity_times_mean_free_path_along_worst_axis_1e-16_ohm_m2": 16.2}, "ground_state": {"method": "r²SCAN", "program": "dft", "energy_above_hull_meV_per_atom": 85, "magnetic_order": "none"}, "notes_on_the_results": {"notes": ["The plasma frequency is 5.41 eV at 8° from the normal to the bc plane, 5.34 along b and 5.24 at 8° from c, with a root mean square of 5.33. On their own k-mesh, these sums have 0.28 states per eV and atom at the Fermi level.", "The resistivity times λ is 16.2 × 10⁻¹⁶ Ω m² at 23° from c and 15.3 across that direction, with a harmonic mean of 15.6."]}, "run_times": {"this_property": ["r²SCAN single point with band energies, 17 runs (11 atoms, 200 k-points): from 15 s (bands at 104 k-points) to 39 s (bands at 320 k-points) on 16 vCPUs, summing to 7.6 min.", "BoltzTraP2, band interpolation and Boltzmann transport, 4 runs (11 atoms, 6 bands): from 7 s (104 irreducible k-points) to 30 s (2,093 irreducible k-points) on 4 vCPUs (AMD EPYC), summing to 62 s.", "BoltzTraP2, band interpolation and Boltzmann transport (11 atoms, 6 bands, 5,905 irreducible k-points): 88 s on 32 vCPUs (AMD EPYC).", "Together these used 2.9 vCPU-hours."]}}